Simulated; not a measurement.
{"material": "amorphous SiO₂/largely crystalline HfO₂ with an oxide layer of 75% Y and 25% Li", "family": "dipole layers between amorphous silica and largely crystalline hafnia", "design": {"dopant": "Li", "codopant": "Y", "share": 75}, "added_cations_1e14_per_cm2": {"Li": 1.81, "Y": 5.44}, "method": "Learned potentials made this structure. NEP89 quenched the two films, and PET-MAD relaxed them, and then, with every mass set to 25 u, melted the middle of the stack at 5000 K, held it at 3200 K for 4.5 ps, cooled it to 1400 K in 9 ps and then to 100 K, and relaxed it. r²SCAN at 500 eV (PAW, Γ point, dipole correction) then relaxed it for up to 12 steps, towards 0.12 eV/Å. Atoms tagged 0 stayed where the potentials put them, and those tagged 2 moved as one body. The undoped stacks' and crystalline oxides' values were calculated beforehand in the DFT code, with the same PAW files. A threshold shift is the vacuum step of a blank, which is the same stack with a layer of HfO₂, less this stack's.", "check_against_measurements": "This method missed its check: for six elements, differences between mean shifts were 0.32 V off, where 0.25 was allowed and predicting no change gives 0.44. That supports a large change's direction, and not its size. The other quantities are unchecked. No measured shift was compared for Li. Measured with Y alone, in other stacks: −0.14 V for 0.1 nm of its oxide, and −0.22 V for 0.7 nm (Zheng et al., IEEE Transactions on Electron Devices, 2022).", "limits": "There is no silicon channel, gate metal or fixed charge, and the layer was put at the interface by hand. The potentials have no explicit long-range electrostatics. PET-MAD's energies favour large dipoles more than r²SCAN's do, so it probably exaggerates differences between layers. The slab's free faces can set its gap. The melt's height is fixed by an assumed volume for each oxide, which the added thickness mostly repeats.", "note": "This is one small glass. Its step scatters from glass to glass by 0.6 to 1.2 V, depending on the layer, so only the mean of many is a prediction. A state's shares are as the DFT code divides it among the atoms, and another division would give other shares.", "zero_of_the_shifts": "The blank only adds HfO₂ to HfO₂, which should shift nothing, yet its vacuum step lies 0.26 ± 0.05 V from that of the stack with no layer, for an unknown cause. So the zero of these shifts is unsure by about that much, and those from the blank were mostly more negative than the measured ones.", "threshold_shift_of_all_cells_V": {"mean": -0.529, "standard_error": 0.073, "cells": 128, "mean_from_the_stack_with_no_layer": -0.265}, "r2SCAN": {"vacuum_step_hafnia_less_silica_eV": -1.331, "slab_gap_eV": 3.741, "highest_filled_state_shares": {"Si": 0.03, "O": 0.94, "Hf": 0.01, "Li": 0.0, "Y": 0.01}, "lowest_empty_state_shares": {"Si": 0.0, "O": 0.43, "Hf": 0.57, "Li": 0.0, "Y": 0.01}, "threshold_shift_V": -0.69, "largest_force_left_eV_per_angstrom": 0.112, "dopants": {"Li": {"effective_coordination_number": 2.96, "oxygen_bond_angstrom": 1.95, "share_of_its_oxygens_on_Si": 0.67, "share_of_its_oxygens_on_Hf": 0.33}, "Y": {"effective_coordination_number": 5.39, "oxygen_bond_angstrom": 2.284, "share_of_its_oxygens_on_Si": 0.5, "share_of_its_oxygens_on_Hf": 0.57}}, "Si_O_Si_bridges": 42, "oxygens_on_one_Si": 12, "O_O_bonds": 0}, "structure_from_the_learned_potentials": {"cell_angstrom": [10.5, 10.5, 29.0], "elements": "Si O O Si O O Si O O O O O O O O O O O Si Si O Si O O O O Si Si O O Si O O Si Si O Si O Si Si O O O O Si Si O O O O O O O Si Si O O O Si Si Si O O Si O O O Si O O O Si O Hf Hf O Hf O O O Hf O O Hf O O O O O O Hf Hf Hf O O O O Hf O Hf Hf O O Hf Hf O O Hf O Hf Hf O Hf O Hf O Hf O O O O O Hf O O Hf O O O Hf O O O O O O O O O O O Hf O Hf Li O O Y O O O O Y O Y O O Y O Y Y Li", "tags": "110110010111001001101111011001000100010100000111100100100011011010001010111222122112212221121211222211121221122221121111221122121121211221221112111111111111111111", "positions_angstrom": [[2.66, 9.705, 11.151], [3.427, 6.658, 9.991], [6.627, 9.704, 5.59], [8.713, 0.936, 10.838], [9.066, 0.173, 12.187], [6.718, 4.893, 7.784], [4.509, 2.993, 8.497], [5.877, 2.95, 9.363], [7.6, 8.615, 7.882], [0.89, 2.223, 13.378], [6.185, 6.46, 12.711], [9.239, 8.469, 10.049], [5.556, 5.339, 5.447], [1.045, 4.351, 6.108], [3.903, 9.856, 10.101], [8.348, 3.036, 8.447], [1.243, 9.675, 5.721], [7.66, 4.71, 10.33], [8.615, 3.871, 11.344], [0.204, 8.68, 6.498], [2.748, 8.247, 11.9], [5.479, 4.85, 16.028], [3.331, 2.69, 13.262], [1.244, 9.674, 10.36], [4.457, 6.346, 7.566], [7.746, 0.056, 9.863], [2.258, 6.893, 11.088], [7.862, 9.688, 6.667], [9.864, 2.401, 6.41], [10.174, 3.868, 10.723], [4.021, 10.445, 8.607], [7.293, 3.114, 5.999], [2.915, 6.08, 5.474], [0.525, 2.663, 9.962], [3.371, 5.82, 8.629], [4.822, 3.277, 6.918], [7.117, 3.914, 9.028], [0.882, 7.148, 10.271], [1.555, 5.878, 6.363], [6.563, 8.003, 12.301], [3.652, 4.265, 9.047], [3.831, 10.454, 5.486], [1.917, 5.953, 7.944], [3.85, 1.557, 8.696], [6.113, 4.17, 6.445], [2.214, 1.906, 12.442], [6.754, 8.225, 10.633], [8.868, 4.443, 12.82], [10.169, 7.37, 16.255], [1.891, 1.73, 6.339], [5.171, 9.845, 7.625], [1.827, 2.539, 10.944], [8.015, 0.734, 7.156], [0.844, 2.901, 6.844], [8.811, 9.807, 13.564], [9.223, 9.119, 5.989], [2.683, 10.059, 7.771], [0.941, 3.118, 8.457], [0.29, 8.556, 9.671], [7.756, 8.931, 9.562], [2.395, 0.167, 6.284], [6.788, 4.161, 15.414], [5.268, 8.757, 12.928], [8.362, 2.306, 6.976], [2.611, 0.349, 12.254], [4.749, 7.971, 5.568], [0.517, 7.113, 6.106], [4.431, 6.442, 5.952], [7.934, 8.493, 13.072], [0.293, 8.938, 8.104], [10.078, 1.354, 10.01], [5.069, 9.499, 6.026], [10.422, 7.374, 19.904], [6.478, 2.073, 19.411], [9.126, 0.253, 18.191], [3.728, 9.126, 21.734], [4.845, 7.377, 22.022], [6.21, 0.374, 23.495], [5.169, 7.336, 19.656], [3.726, 5.631, 21.734], [4.843, 0.376, 22.02], [2.601, 5.487, 17.699], [10.248, 9.427, 14.158], [7.508, 9.12, 23.123], [3.728, 2.128, 21.732], [2.457, 3.902, 19.805], [8.978, 5.623, 21.734], [6.254, 2.12, 21.536], [8.653, 0.37, 23.545], [2.41, 7.43, 15.624], [9.216, 7.429, 18.166], [2.26, 9.124, 23.127], [1.435, 5.674, 19.524], [3.404, 3.878, 23.546], [2.235, 5.817, 12.26], [9.753, 3.699, 16.336], [8.652, 3.869, 23.544], [4.842, 3.879, 22.02], [8.657, 7.372, 23.551], [7.505, 2.12, 23.121], [3.717, 0.354, 17.821], [7.588, 0.349, 19.595], [5.085, 3.891, 19.901], [2.257, 2.127, 23.122], [1.134, 6.013, 16.226], [0.961, 3.877, 23.496], [8.979, 9.12, 21.734], [1.443, 9.06, 19.471], [1.404, 4.642, 14.862], [10.097, 7.372, 22.026], [10.093, 3.872, 22.021], [1.008, 9.115, 21.543], [7.508, 5.621, 23.123], [2.433, 0.416, 19.494], [6.4, 9.148, 19.332], [3.409, 7.379, 23.553], [1.352, 2.162, 19.502], [2.492, 7.339, 19.568], [5.037, 2.057, 17.972], [5.1, 0.303, 19.893], [6.256, 9.118, 21.539], [6.216, 7.372, 23.496], [3.868, 3.792, 18.241], [8.038, 2.108, 17.762], [6.211, 3.875, 23.494], [2.257, 5.627, 23.126], [2.571, 9.109, 17.758], [1.004, 2.12, 21.538], [7.56, 3.866, 19.577], [9.079, 4.056, 18.138], [6.255, 5.622, 21.538], [10.049, 0.798, 16.522], [1.005, 5.621, 21.54], [2.378, 2.411, 17.739], [10.358, 3.654, 19.72], [3.403, 0.378, 23.545], [8.977, 2.119, 21.73], [5.206, 9.364, 17.62], [0.966, 7.371, 23.502], [0.962, 0.376, 23.496], [8.02, 5.753, 17.872], [6.574, 5.706, 19.417], [7.93, 0.193, 14.639], [10.093, 0.371, 22.021], [7.288, 5.264, 13.754], [10.364, 0.628, 19.785], [5.041, 6.331, 15.487], [2.485, 2.593, 15.3], [4.165, 3.846, 16.082], [7.68, 7.472, 19.632], [10.498, 9.157, 18.079], [7.946, 9.113, 17.671], [4.176, 7.058, 13.604], [5.418, 5.24, 17.708], [8.472, 2.21, 15.546], [2.863, 0.507, 15.996], [0.069, 5.648, 18.057], [0.666, 4.376, 12.899], [8.04, 2.353, 11.291], [3.929, 7.397, 17.564], [0.943, 9.433, 15.906], [7.036, 9.52, 15.942]]}, "structure_after_r2SCAN": {"cell_angstrom": [10.5, 10.5, 29.0], "elements": "Si O O Si O O Si O O O O O O O O O O O Si Si O Si O O O O Si Si O O Si O O Si Si O Si O Si Si O O O O Si Si O O O O O O O Si Si O O O Si Si Si O O Si O O O Si O O O Si O Hf Hf O Hf O O O Hf O O Hf O O O O O O Hf Hf Hf O O O O Hf O Hf Hf O O Hf Hf O O Hf O Hf Hf O Hf O Hf O Hf O O O O O Hf O O Hf O O O Hf O O O O O O O O O O O Hf O Hf Li O O Y O O O O Y O Y O O Y O Y Y Li", "tags": "110110010111001001101111011001000100010100000111100100100011011010001010111222122112212221121211222211121221122221121111221122121121211221221112111111111111111111", "positions_angstrom": [[2.658, 9.678, 11.152], [3.4, 6.646, 10.0], [6.627, 9.704, 5.59], [8.708, 0.934, 10.707], [9.168, 0.21, 12.036], [6.718, 4.893, 7.784], [4.509, 2.993, 8.497], [5.874, 2.966, 9.369], [7.6, 8.615, 7.882], [1.152, 2.345, 13.304], [6.311, 6.506, 12.552], [9.23, 8.557, 10.052], [5.556, 5.339, 5.447], [1.045, 4.351, 6.108], [3.892, 9.842, 10.095], [8.348, 3.036, 8.447], [1.243, 9.675, 5.721], [7.729, 4.705, 10.309], [8.653, 3.805, 11.297], [0.204, 8.68, 6.498], [2.72, 8.198, 11.869], [5.872, 5.03, 15.731], [3.64, 2.63, 12.906], [1.243, 9.689, 10.364], [4.457, 6.346, 7.566], [7.683, 0.078, 9.794], [2.176, 6.864, 11.044], [7.862, 9.688, 6.667], [9.864, 2.401, 6.41], [10.246, 3.769, 10.792], [4.021, 10.445, 8.607], [7.293, 3.114, 5.999], [2.915, 6.08, 5.474], [0.547, 2.594, 9.926], [3.371, 5.82, 8.629], [4.822, 3.277, 6.918], [7.117, 3.914, 9.028], [0.835, 7.164, 10.203], [1.555, 5.878, 6.363], [6.649, 8.058, 12.207], [3.652, 4.265, 9.047], [3.831, 10.454, 5.486], [1.917, 5.953, 7.944], [3.85, 1.557, 8.696], [6.113, 4.17, 6.445], [2.376, 1.909, 12.273], [6.75, 8.24, 10.551], [8.831, 4.282, 12.82], [10.661, 7.507, 15.854], [1.891, 1.73, 6.339], [5.171, 9.845, 7.625], [1.896, 2.317, 10.761], [8.015, 0.734, 7.156], [0.844, 2.901, 6.844], [8.96, 9.85, 13.409], [9.223, 9.119, 5.989], [2.683, 10.059, 7.771], [0.941, 3.118, 8.457], [0.278, 8.594, 9.667], [7.751, 8.958, 9.52], [2.395, 0.167, 6.284], [7.142, 4.294, 15.112], [5.354, 8.814, 12.827], [8.362, 2.306, 6.976], [2.61, 0.29, 12.292], [4.749, 7.971, 5.568], [0.517, 7.113, 6.106], [4.431, 6.442, 5.952], [8.025, 8.558, 12.967], [0.293, 8.938, 8.104], [10.045, 1.331, 9.846], [5.069, 9.499, 6.026], [10.887, 7.527, 19.443], [6.947, 2.258, 18.968], [9.585, 0.428, 17.725], [4.19, 9.279, 21.297], [5.308, 7.531, 21.586], [6.673, 0.528, 23.058], [5.655, 7.511, 19.235], [4.189, 5.785, 21.297], [5.306, 0.53, 21.583], [3.105, 5.692, 17.35], [10.426, 9.47, 13.908], [7.971, 9.274, 22.686], [4.19, 2.282, 21.295], [2.896, 4.054, 19.417], [9.441, 5.777, 21.298], [6.717, 2.274, 21.1], [9.116, 0.524, 23.108], [2.893, 7.634, 15.2], [9.682, 7.601, 17.716], [2.723, 9.278, 22.69], [1.895, 5.841, 19.111], [3.866, 4.032, 23.11], [2.035, 5.743, 12.146], [10.025, 3.948, 15.685], [9.115, 4.022, 23.107], [5.305, 4.033, 21.583], [9.12, 7.526, 23.114], [7.968, 2.273, 22.684], [4.174, 0.493, 17.435], [8.06, 0.539, 19.156], [5.56, 3.997, 19.497], [2.72, 2.28, 22.686], [1.676, 6.22, 15.894], [1.424, 4.03, 23.059], [9.442, 9.274, 21.297], [1.893, 9.229, 19.041], [1.957, 4.757, 14.685], [10.56, 7.526, 21.589], [10.556, 4.025, 21.584], [1.471, 9.269, 21.106], [7.971, 5.775, 22.686], [2.886, 0.575, 19.084], [6.901, 9.328, 18.924], [3.872, 7.532, 23.116], [1.771, 2.315, 19.075], [2.947, 7.505, 19.212], [5.49, 2.21, 17.551], [5.564, 0.446, 19.455], [6.719, 9.272, 21.102], [6.678, 7.526, 23.06], [4.306, 3.934, 17.884], [8.468, 2.288, 17.302], [6.674, 4.029, 23.058], [2.72, 5.781, 22.689], [3.064, 9.234, 17.379], [1.467, 2.274, 21.102], [8.048, 4.049, 19.1], [9.518, 4.222, 17.599], [6.718, 5.776, 21.101], [10.526, 1.028, 16.102], [1.468, 5.774, 21.104], [2.832, 2.567, 17.347], [10.781, 3.769, 19.222], [3.866, 0.532, 23.108], [9.44, 2.273, 21.294], [5.713, 9.536, 17.188], [1.429, 7.525, 23.065], [1.425, 0.53, 23.059], [8.481, 5.938, 17.414], [7.086, 5.884, 19.012], [8.146, 0.29, 14.487], [10.556, 0.524, 21.584], [7.436, 5.379, 13.521], [10.814, 0.76, 19.351], [5.454, 6.53, 15.258], [2.956, 2.709, 14.975], [4.576, 4.028, 15.735], [8.169, 7.631, 19.228], [10.964, 9.34, 17.622], [8.41, 9.267, 17.276], [4.298, 7.105, 13.443], [5.87, 5.37, 17.388], [8.684, 2.404, 15.062], [3.301, 0.629, 15.634], [0.536, 5.751, 17.622], [0.569, 4.42, 13.105], [8.02, 2.324, 11.2], [4.457, 7.567, 17.244], [1.355, 9.645, 15.467], [7.174, 9.674, 15.748]]}, "run_times": ["melt and quench of 2 cells with the learned potential PET-MAD, 64 runs (162 atoms): 1,920 to 5,790 s each on 4 vCPUs (AMD EPYC, Intel Xeon).", "r²SCAN relaxation, 128 runs (162 atoms): 92 to 1,271 s each on 16 vCPUs (AMD EPYC, Intel Xeon).", "HSE06 single point, 4 runs (162 atoms): 438 to 804 s each on 16 vCPUs (AMD EPYC, Intel Xeon)."]}